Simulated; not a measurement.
{"formula": "Na2Pt(OH)6", "space_group": "P-3", "property": "Seebeck coefficient against doping and temperature", "of": {"carriers": "electrons"}, "method": {"name": "Boltzmann equation at a constant relaxation time, on r²SCAN's bands with spin–orbit coupling and without rVV10", "program": "The DFT code and BoltzTraP2 26.3.1", "known_error": "In our only tests with gaps over 1 eV in r²SCAN, on three oxides and TiCoSb, whose gaps reach 2.2 eV, it fell short of all 14 measured coefficients, typically by a third."}, "notes": ["BoltzTraP2 interpolated the bands from 194 k-points that symmetry leaves distinct, and misses further points near the edges by about 1 meV.", "Each mass is that of one parabolic band with as many electrons and the same conductivity or Seebeck coefficient.", "The values without an axis are for grains of all orientations side by side.", "While one sign of carrier conducts, the coefficient depends on how the relaxation time changes with energy, and not on its length. The second set of values has scattering in proportion to the density of states, which in doped crystals missed measurements by more, nearly always falling short, and sometimes had the wrong sign.", "Doping only moves the Fermi level in the static crystal's bands, which is crude at 10²¹ per cm³. Phonon drag and polarons are left out, and whether the crystal can be so doped or so heated isn't calculated.", "The remaining notes are on the crystal's structure and ground state.", "In our tests on compounds of Rh, Ir, Pd, Pt or Au with oxygen or a halogen, the gap in r²SCAN+rVV10 was typically 30 to 50% narrower than HSE06's, which may itself be too wide."], "caution": "Some of these results are doubtful; see the notes after them.", "structure": {"cell": {"a": 5.758, "c": 4.545}, "sites": [["Na", "2d", "1/3", "2/3", -0.056], ["Pt", "1a", 0, 0, 0], ["O", "6g", 0.0216, 0.3025, 0.247], ["H", "6g", 0.1479, 0.3325, 0.4057]], "relaxed_in": "r²SCAN+rVV10", "starting_structure": "a measured one, of the deuterated compound, from the Crystallography Open Database"}, "values": {"net_doping_per_cm3": [1e+18, 1e+19, 1e+20, 1e+21], "seebeck_coefficient_microvolt_per_K": {"300 K": [-668, -470, -274, -98], "600 K": [-748, -549, -352, -164], "900 K": [-795, -596, -399, -206]}, "seebeck_coefficient_with_scattering_by_density_of_states_microvolt_per_K": {"300 K": [-623, -425, -233, -76], "600 K": [-707, -508, -312, -124], "900 K": [-750, -552, -354, -160]}, "seebeck_coefficient_by_axis_microvolt_per_K": {"a": {"300 K": [-663, -465, -270, -97], "600 K": [-747, -549, -352, -166], "900 K": [-798, -599, -402, -210]}, "c": {"300 K": [-674, -476, -280, -100], "600 K": [-748, -550, -352, -160], "900 K": [-791, -593, -395, -200]}}, "conductivity_over_relaxation_time_1e18_per_ohm_m_s": {"300 K": [0.018, 0.18, 1.7, 15], "600 K": [0.015, 0.15, 1.5, 13], "900 K": [0.013, 0.13, 1.2, 12]}, "conductivity_over_relaxation_time_by_axis_1e18_per_ohm_m_s": {"a": {"300 K": [0.015, 0.15, 1.5, 12], "600 K": [0.012, 0.12, 1.2, 11], "900 K": [0.011, 0.11, 1.1, 9.9]}, "c": {"300 K": [0.022, 0.22, 2.2, 20], "600 K": [0.019, 0.19, 1.9, 18], "900 K": [0.016, 0.16, 1.6, 15]}}, "fermi_level_above_the_conduction_band_bottom_eV": {"300 K": [-0.14, -0.08, -0.02, 0.08], "600 K": [-0.33, -0.22, -0.09, 0.05], "900 K": [-0.55, -0.37, -0.19, 0.01]}, "conductivity_mass_in_electron_masses": {"300 K": [1.6, 1.6, 1.6, 1.9], "600 K": [1.9, 1.9, 1.9, 2.1], "900 K": [2.2, 2.2, 2.3, 2.4]}, "seebeck_mass_in_electron_masses": {"300 K": [3.9, 3.9, 3.8, 3.5], "600 K": [3.6, 3.6, 3.6, 3.5], "900 K": [3.4, 3.4, 3.4, 3.4]}, "highest_power_factor_over_relaxation_time_1e10_W_per_m_K2_s": {"300 K": 17, "600 K": 36, "900 K": 49}, "doping_at_that_power_factor_per_cm3": {"300 K": 4e+20, "600 K": 1e+21, "900 K": 1e+21}, "seebeck_coefficient_at_that_power_factor_microvolt_per_K": {"300 K": -163, "600 K": -166, "900 K": -206}, "gap_of_these_bands_eV": 3.03}, "ground_state": {"method": "r²SCAN+rVV10", "program": "dft", "energy_above_hull_meV_per_atom": 0, "magnetic_order": "none"}, "notes_on_the_results": {"notes": ["The bands have a gap of 3.03 eV, against a gap of 3.05 eV without spin–orbit coupling.", "Within 0.3 eV of their bottom, the conduction bands have minima at L (3 valleys) and at a point near k = (0.67, −0.33, 0.35) (2 valleys, 0.10 eV higher). Here k is in the reciprocal axes of the conventional cell. Valleys with a barrier of under 15 meV between them count as one.", "The highest power factor is sought among the dopings of 10¹⁷ to 10²¹ per cm³ that give the coefficient the carriers' own sign, and leave the Fermi level within 0.5 eV of the gap. At 900 K it is still rising at one of those limits.", "The remaining notes are on the crystal's structure and ground state.", "Its volume ends 7% smaller than in the measured structure from which it began. The calculation leaves out thermal and zero-point expansion."]}, "run_times": {"this_property": ["r²SCAN single point, 2 runs (15 atoms): 7 s (80 k-points) and 14 s (324 k-points) on 4 vCPUs (AMD EPYC).", "r²SCAN single point with band energies (15 atoms, 80 k-points, bands at 106 k-points): 8 s on 16 vCPUs (AMD EPYC).", "r²SCAN single point with band energies, 2 runs (15 atoms, 80 k-points): 8 s (bands at 21 k-points) and 10 s (bands at 54 k-points) on 4 vCPUs (AMD EPYC).", "r²SCAN+SOC single point with band energies, 2 runs (15 atoms, 80 k-points): 10 s (bands at 58 k-points) and 11 s (bands at 164 k-points) on 16 vCPUs.", "BoltzTraP2, band interpolation and Boltzmann transport (15 atoms, 5 bands, 194 irreducible k-points): 5 s on 4 vCPUs (AMD EPYC).", "BoltzTraP2, band interpolation and search for valleys (15 atoms, 5 bands, 194 irreducible k-points): 2 s on 4 vCPUs (AMD EPYC).", "Together these used 11 vCPU-minutes."]}}